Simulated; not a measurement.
{"formula": "Na2HgPb", "space_group": "F-43m", "property": "Seebeck coefficient against doping and temperature", "of": {"carriers": "holes"}, "method": {"name": "Boltzmann equation at a constant relaxation time, on r²SCAN's bands with spin–orbit coupling", "program": "The DFT code and BoltzTraP2 26.3.1", "known_error": "In our tests on six undoped semimetals at 300 K, it had the wrong sign in four, and missed the measured coefficients by 9 to 177 μV/K. In later tests with the DFT code on ScAs and WSi₂, whose bands overlap by over 1 eV, it had the right signs, and missed their small coefficients by up to 7 μV/K. Our only test on a doped crystal whose bands overlap by over 0.1 eV in r²SCAN was Cu₃SbSe₄, which is really a semiconductor, and there it missed measured coefficients by up to 340 μV/K."}, "notes": ["Each mass is that of one parabolic band with as many holes and the same conductivity or Seebeck coefficient. Those are of the holes alone, and count the undoped crystal's own among them.", "While one sign of carrier conducts, the coefficient depends on how the relaxation time changes with energy, and not on its length. The second set of values has scattering in proportion to the density of states, which in doped crystals missed measurements by more, nearly always falling short, and sometimes had the wrong sign. Among undoped semimetals it had the measured sign in CoSi, NbP, NbAs, TaAs and ScAs, but on r²SCAN's bands not in Fe₂VAl.", "Doping only moves the Fermi level in the static crystal's bands, which is crude at 10²¹ per cm³. Phonon drag and polarons are left out, and whether the crystal can be so doped or so heated isn't calculated."], "caution": "Some of these results are doubtful; see the notes after them.", "structure": {"cell": {"a": 7.365}, "sites": [["Na", "4a", 0, 0, 0], ["Na", "4c", 0.25, 0.25, 0.25], ["Hg", "4b", 0.5, 0.5, 0.5], ["Pb", "4d", 0.75, 0.75, 0.75]], "relaxed_in": "r²SCAN", "starting_structure": "a calculated one from the Materials Cloud three-dimensional crystals database, as copied in the data set Massive Atomic Diversity"}, "values": {"net_doping_per_cm3": [1e+18, 1e+19, 1e+20, 1e+21], "seebeck_coefficient_microvolt_per_K": {"300 K": [-16, -16, -15, 13], "600 K": [-32, -32, -30, 19], "900 K": [-47, -47, -43, 20]}, "seebeck_coefficient_with_scattering_by_density_of_states_microvolt_per_K": {"300 K": [-7, -7, -7, 1], "600 K": [-6, -6, -7, 3], "900 K": [-1, -2, -2, 1]}, "conductivity_over_relaxation_time_1e18_per_ohm_m_s": {"300 K": [79, 79, 75, 62], "600 K": [80, 80, 76, 65], "900 K": [83, 83, 79, 69]}, "undoped_seebeck_coefficient_microvolt_per_K": {"300 K": -16, "600 K": -32, "900 K": -47}, "undoped_seebeck_coefficient_with_scattering_by_density_of_states_microvolt_per_K": {"300 K": -7, "600 K": -6, "900 K": -1}, "undoped_conductivity_over_relaxation_time_1e18_per_ohm_m_s": {"300 K": 79, "600 K": 81, "900 K": 83}, "undoped_carriers_of_each_sign_per_cm3": {"300 K": 3.9e+20, "600 K": 4.2e+20, "900 K": 4.6e+20}, "fermi_level_below_the_valence_band_top_eV": {"300 K": [0.91, 0.91, 0.93, 1.21], "600 K": [0.91, 0.92, 0.94, 1.2], "900 K": [0.93, 0.93, 0.95, 1.2]}, "conductivity_mass_in_electron_masses": {"300 K": [0.34, 0.34, 0.35, 0.46], "600 K": [0.35, 0.35, 0.35, 0.46], "900 K": [0.36, 0.36, 0.37, 0.46]}, "seebeck_mass_in_electron_masses": {"300 K": [0.31, 0.32, 0.33, 0.49], "600 K": [0.32, 0.32, 0.33, 0.51], "900 K": [0.33, 0.34, 0.35, 0.53]}, "highest_power_factor_over_relaxation_time_1e10_W_per_m_K2_s": {"300 K": 0.99, "600 K": 2.3, "900 K": 2.8}, "doping_at_that_power_factor_per_cm3": {"300 K": 1e+21, "600 K": 1e+21, "900 K": 1e+21}, "seebeck_coefficient_at_that_power_factor_microvolt_per_K": {"300 K": 13, "600 K": 19, "900 K": 20}, "overlap_of_these_bands_eV": 1.16}, "ground_state": {"method": "r²SCAN", "program": "dft", "energy_above_hull_meV_per_atom": 18, "magnetic_order": "none"}, "notes_on_the_results": {"notes": ["The undoped crystal's own electrons and holes change the coefficient by 10 μV/K or more up to 10²⁰ per cm³ at 300 K, up to 10²¹ at 600 K and up to 10²¹ at 900 K, and the second set's often at heavier doping and lower temperature too. Those values, of which some even have their sign reversed, hang on the overlap, and on giving electrons and holes the same relaxation time. r²SCAN can close a real gap. HSE06 gives these bands no gap.", "The bands have an overlap of 1.16 eV, against an overlap of 1.11 eV without spin–orbit coupling. A narrow gap or an overlap can change much with the method, and these results with it.", "Within 0.3 eV of their top, the valence bands have maxima at Γ (one valley).", "BoltzTraP2 interpolated the bands from 602 k-points that symmetry leaves distinct, and misses further points in and around the overlap by about 3 meV.", "If the real crystal has a gap, even HSE06 may leave it too narrow or closed, since the structure was relaxed without one, which can move the bonds that set it.", "The undoped values hang on the overlap, and the coefficient above all on the assumption that electrons and holes have the same relaxation time.", "The highest power factor is sought among the dopings of 10¹⁷ to 10²¹ per cm³ that give the coefficient the carriers' own sign, and leave the Fermi level within 0.5 eV of the overlap. At 300, 600 and 900 K it is still rising at one of those limits. At 300, 600 and 900 K its coefficient is under 100 μV/K in size, so the carriers' own conduction of heat would leave a poor thermoelectric.", "The remaining notes are on the crystal's structure and ground state.", "Spin–orbit coupling takes the ground state's density of states at the Fermi level from 0.14 to 0.11 per eV per atom."]}, "run_times": {"this_property": ["r²SCAN+SOC single point with band energies (4 atoms, 8×8×8 k-mesh, bands at 20 k-points): 15 s on 4 vCPUs (AMD EPYC).", "r²SCAN+SOC single point with band energies, 3 runs (4 atoms, 8×8×8 k-mesh): from 11 s (bands at 116 k-points) to 18 s (bands at 247 k-points) on 16 vCPUs (AMD EPYC), summing to 44 s.", "BoltzTraP2, band interpolation and Boltzmann transport (4 atoms, 8 bands, 602 irreducible k-points): 19 s on 4 vCPUs (Intel Xeon).", "BoltzTraP2, band interpolation and search for valleys (4 atoms, 8 bands, 602 irreducible k-points): 17 s on 4 vCPUs (Intel Xeon).", "Together these used 15 vCPU-minutes."]}}